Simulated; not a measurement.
{"formula": "K2S2", "space_group": "P6_3/mmc", "property": "Bader charges", "method": {"name": "r²SCAN+rVV10, with Bader's analysis of the density", "program": "our DFT code", "known_error": "In our tests on over 100 crystals, our DFT code's and VASP's mean charges of an element differed by 0.01 e in the median, and by about 0.3 e at most, in perchlorates, where our DFT code's match a calculation with all the electrons."}, "notes": ["A Bader charge is not an oxidation state: in a salt it's usually smaller, and in an alloy it also counts how the atoms share the space.", "Our own script averages the atoms' charges, and gives any maximum of the density on a bond between two like atoms of a non-metal or metalloid to those atoms.", "The remaining notes are on the crystal's structure and ground state.", "The gap in r²SCAN+rVV10 is typically 20 to 30% too narrow, by our tests."], "values": {"mean_charges_e": {"K": 0.81, "S": -0.81}, "mean_basin_volumes_Å3": {"K": 22.1, "S": 35.6}}, "structure": {"cell": {"a": 5.039, "c": 10.597}, "sites": [["K", "2a", 0, 0, 0], ["K", "2c", "1/3", "2/3", 0.25], ["S", "4f", "1/3", "2/3", 0.6488]], "relaxed_in": "r²SCAN+rVV10", "starting_structure": "a calculated one from the Alexandria database"}, "ground_state": {"method": "r²SCAN+rVV10", "program": "our DFT code", "energy_above_hull_meV_per_atom": 8, "magnetic_order": "none"}, "notes_on_the_results": {"notes": ["The remaining notes are on the crystal's structure and ground state.", "The crystal lies 8 meV per atom above another structure of this formula, one from the Materials Project in space group P-62m."]}, "run_times": {"this_property": ["Our DFT code, r²SCAN+rVV10 single point with Bader charges (8 atoms, 256 k-points): 24 s on 4 vCPUs (Intel Xeon)."]}}